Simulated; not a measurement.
{"step": "Mo(N(CH3)2)2* + H* → Mo(N(CH3)2)* + HN(CH3)2*", "face": "Mo(111)", "about": "Part of a network of reactions for the thermal atomic layer deposition of Mo on itself. The slab was cut from the crystal at rev-vdW-DF2's lattice (a = 3.149 Å), and is 9.7 Å thick, with its lowest 50% of atoms held. In rev-vdW-DF2 its surface energy is 8% above that of the lowest face that was tried, (110). In rev-vdW-DF2's tests of this slab with Cl, CO and an adatom, a finer k-mesh than the energies' moved an energy of adsorption by up to 0.03 eV (1.5%), a wider cell (where the site was the same) by 0.010 eV (0.6%), and more held layers by 0.06 eV (3.7%), where the percentages are of those energies' mean size.", "method": "Plane-wave PAW DFT in our DFT code. rev-vdW-DF2 made the structures and vibrations, from starts that learned potentials proposed, and r²SCAN+rVV10, optB88-vdW and RPBE are single points on those structures. optB88-vdW is close kin to rev-vdW-DF2, so their agreement shows little, and RPBE has no dispersion, so it binds large fragments too weakly. A star marks what is adsorbed. Each fragment is alone in its cell on a clean face, where a film that grows is crowded and rough. Energies are electronic, with no zero-point energy unless they say so. The slab is Mo84, with its lowest 42 atoms held, in a cell of 1.20 nm² by 27.5 Å, with a dipole correction. Its k-mesh is 2×2 shifted for structures and 3×3 shifted for energies, which are extrapolated from a Gaussian smearing of 0.2 eV. Each energy had a search for lower electronic states. rev-vdW-DF2's also tested for a magnet, and the other methods have spin only where it found one. Wavenumbers are with the slab held still, so by the reduced mass the stretch of a bond to one of its atoms is too low, by up to about half where that atom is much the lighter. Reactants and products are each at their lowest found, and apart, from runs that aren't among those timed here. Atoms count as bonded within 1.22 times the sum of their covalent radii plus 0.1 Å, and hollows of different stacking aren't told apart.", "search": "The learned potential PET-MAD began 18 scans and 40 guesses with the bonds half made, and refined the lowest, which it also tried at 24 other places. Another learned potential climbed from 32 copies of the lowest tops. DFT tried 2 of the lowest paths, and a lower one may exist. Moves between sites and conformers are taken to be faster than the step. One calculator jumped between all these structures, which is the likely cause of any warning on its trajectory's energy.", "known_errors": ["Against 15 barriers of small molecules on Ru, Rh, Ir and NiAl, derived from measurements (three are those of functionals that match molecular beams, one of them RPBE), the mean absolute error was 0.41 eV (46% of the mean size) in rev-vdW-DF2, 0.50 (55%) in r²SCAN+rVV10, 0.35 (39%) in optB88-vdW and 0.16 (18%) in RPBE. On average rev-vdW-DF2 put the 7 from the gas 0.56 eV (77%) too low, the 5 splittings on the surface 0.29 eV (31%) too low and the 3 recombinations 0.28 eV (22%) too high. In rev-vdW-DF2, 29 differences between them of over 0.2 eV (0.87 on average) were 58% off, and 86% had the right sign. So rev-vdW-DF2 missed our pass mark (0.2 eV and 25%, with differences under 50% off and 85% right in sign). RPBE met it. Trends between faces are barely tested. No measured case had a halogen, a precursor or a large ligand, or was on Mo or a silicide.", "In all 26 whole reactions that were checked against tabulated enthalpies (of metal halides, carbonyls and RuO₄), all four methods put the way from the gaseous precursor to the film too far uphill, by a mean 1.6 to 1.9 eV a molecule (47% to 57% of the mean size). Their spread doesn't show this error, and how it's shared among the steps is unknown.", "A random 162 steps were searched again on PET-MAD alone, about three times as hard and from another seed. In rev-vdW-DF2 its top was over 0.1 eV lower (about 14% of a typical barrier) in 24, and that much higher in 11. Only 10 of the lower ones were converged saddles that lead to the products, and those were at most 0.5 eV lower.", "As a test of the program alone, VASP made r²SCAN+rVV10 single points on the same structures for 1099 steps of smaller fragments without spin. Its barriers differed from our DFT code's by a mean 0.004 eV (0.6% of their mean size), and by at most 0.03."], "outcome": "The top is a saddle that was converged on DFT's forces, with a negative curvature along its mode. DFT relaxations from its two sides gave the structures before and after it. Those could stop at 0.05 eV/Å, so either may be a shelf and no true minimum.", "top_above_the_reactants_eV": {"rev-vdW-DF2": 1.47, "r²SCAN+rVV10": 1.61, "optB88-vdW": 1.5, "RPBE": 1.4, "range": "0.21 eV, 14% of their mean size (0.14 eV without RPBE)"}, "reaction_energy_eV": {"rev-vdW-DF2": 0.69, "r²SCAN+rVV10": 0.77, "optB88-vdW": 0.7, "RPBE": 0.46, "range": "0.31 eV, 47% of their mean size (0.08 eV without RPBE)", "signs": "agree"}, "rates": {"about": "By transition-state theory, at kT/h over the highest in free energy of the top and the two sides, with no tunnelling, diffusion or count of equivalent paths. Where two fragments meet, a constant is per site, and is to be multiplied by both coverages. The adsorbate's atoms vibrate harmonically on a rigid slab, with imaginary modes and those under 50 cm⁻¹ raised to that, which understates the entropy of what is loosely bound.", "°C": [200, 300, 400], "forward": {"rev-vdW-DF2_zero_point_change_to_the_top_eV": -0.07, "rev-vdW-DF2_prefactor_over_the_top_at_300_°C_per_s": "6.6e+13", "log10_rate_constant_per_s": {"rev-vdW-DF2": [-1.2, 1.5, 3.4], "r²SCAN+rVV10": [-2.6, 0.3, 2.4], "optB88-vdW": [-1.4, 1.3, 3.2], "RPBE": [-0.4, 2.1, 3.9], "range": [2.2, 1.8, 1.5], "range_without_RPBE": [1.4, 1.2, 1.0]}}, "backward": {"rev-vdW-DF2_zero_point_change_to_the_top_eV": -0.25, "rev-vdW-DF2_prefactor_over_the_top_at_300_°C_per_s": "5.1e+12", "log10_rate_constant_per_s": {"rev-vdW-DF2": [7.0, 8.1, 8.8], "r²SCAN+rVV10": [6.4, 7.6, 8.4], "optB88-vdW": [6.8, 7.9, 8.7], "RPBE": [5.2, 6.6, 7.6], "range": [1.8, 1.5, 1.2], "range_without_RPBE": [0.6, 0.5, 0.4]}}}, "in_rev-vdW-DF2": {"apart": {"Mo(N(CH3)2)2*": "Mo to 7 Mo; N to 1 Mo (×2)", "H*": "H to 2 Mo", "Mo(N(CH3)2)*": "Mo to 7 Mo; N to 1 Mo", "HN(CH3)2*": "N to 1 Mo"}, "along_the_path": {"before": {"eV_against_the_top_on_the_structures_mesh": -1.59, "parting_Mo1–N15_Å": 2.17, "forming_N15–H20_Å": 2.81, "bonded": "Mo to 7 Mo; N to 1 Mo (×2); H to 2 Mo"}, "top": {"eV_against_the_top_on_the_structures_mesh": 0.0, "parting_Mo1–N15_Å": 3.58, "forming_N15–H20_Å": 1.44, "bonded": "Mo to 7 Mo; N to 1 Mo (×2); H to 2 Mo"}, "after": {"eV_against_the_top_on_the_structures_mesh": -0.72, "parting_Mo1–N15_Å": 3.85, "forming_N15–H20_Å": 1.04, "bonded": "Mo to 7 Mo; N to 1 Mo (×2)"}}, "at_the_top": {"bonds_to_the_slab_Å": {"Mo1–Mo(s)": [2.49, 2.63, 2.64, 2.69, 3.01, 3.03, 3.07], "N6–Mo(s)": [2.19], "N15–Mo(s)": [2.12], "H20–Mo(s)": [2.04, 2.08]}, "own_bonds_Å": {"Mo1–N6": 2.16, "C2–N6": 1.48, "N6–C7": 1.48, "C11–N15": 1.46, "N15–C16": 1.46}, "bader_charge_e": -0.68, "bader_charges_e": {"Mo1": 0.23, "C2": 0.3, "N6": -1.12, "C7": 0.3, "C11": 0.32, "N15": -1.02, "C16": 0.32}, "work_function_eV": {"clean": 4.27, "with_it": 3.57}, "d_band_centre_of_the_bonded_atoms_when_clean_eV": -0.18, "largest_move_of_a_slab_atom_Å": 0.25, "wavenumbers_cm-1": "1147i 56 59 76 87 93 105 142 145 154 169 172 195 208 219 231 243 276 351 379 478 481 751 893 901 1008 1020 1026 1058 1063 1096 1115 1141 1156 1194 1210 1373 1374 1394 1395 1409 1415 1418 1425 1426 1433 1434 1441 2860 2862 2866 2870 2915 2921 2941 2944 2979 2987 2999 3006", "structure_Å": "Mo1 0.00 0.00 0.93; C2 -2.25 -0.77 2.99; H3 -2.95 -1.56 3.31; H4 -2.81 -0.02 2.41; H5 -1.84 -0.28 3.89; N6 -1.16 -1.33 2.17; C7 -0.42 -2.32 2.99; H8 0.00 -1.83 3.89; H9 0.40 -2.76 2.40; H10 -1.09 -3.13 3.32; C11 3.74 0.52 2.98; H12 3.11 0.63 3.88; H13 4.79 0.40 3.30; H14 3.66 1.44 2.38; N15 3.29 -0.62 2.20; C16 3.45 -1.88 2.92; H17 4.50 -2.01 3.25; H18 3.18 -2.73 2.27; H19 2.80 -1.89 3.81; H20 4.29 -0.73 1.17; Mo(s) 0.05 -0.02 -1.56; Mo(s) 0.91 -2.41 -0.67; Mo(s) 1.78 1.93 -0.67; Mo(s) -2.49 0.49 -0.69; Mo(s) -1.66 -1.97 0.14; Mo(s) 2.50 -0.45 0.24; Mo(s) -0.76 2.38 0.06; Mo(s) 5.10 -0.96 -0.73"}}, "notes_on_the_results": {"doubts": ["The minimum just before the top, with the reactants side by side, lies 0.15 eV below them apart, so the barrier from there is that much higher."]}, "run_times": ["a search for a fragment's poses with the learned potential PET-MAD (103 atoms): 844 s on 16 vCPUs (AMD EPYC).", "a search for a step's saddles with the learned potential PET-MAD (104 atoms): 2,350 s on 16 vCPUs (Intel Xeon).", "rev-vdW-DF2 search for a saddle and its ends in our DFT code, with the learned potential PET-MAD choosing the steps (104 atoms): 2,151 s on 16 vCPUs (Intel Xeon).", "rev-vdW-DF2 relaxation of a slab in our DFT code (84 atoms): 71 s on 16 vCPUs (Intel Xeon).", "rev-vdW-DF2 single point on a slab in our DFT code, with a search for lower electronic states, 3 runs (84 to 104 atoms): 73 to 595 s each on 16 vCPUs (AMD EPYC, Intel Xeon).", "r²SCAN+rVV10 single point on a slab in our DFT code, with a search for lower electronic states, 2 runs (84 to 104 atoms): 220 to 251 s each on 16 vCPUs (AMD EPYC).", "optB88-vdW single point on a slab in our DFT code, with a search for lower electronic states, 2 runs (84 to 104 atoms): 70 to 88 s each on 16 vCPUs (AMD EPYC).", "RPBE single point on a slab in our DFT code, with a search for lower electronic states, 2 runs (84 to 104 atoms): 80 to 218 s each on 16 vCPUs (AMD EPYC, Intel Xeon).", "searches for saddles and their ends with a learned potential, and not DFT (104 atoms): 29 s on one shared H100.", "rev-vdW-DF2 force constants of an adsorbate by finite differences in our DFT code, 4 runs (104 atoms): 807 to 1,929 s each on 16 vCPUs (AMD EPYC, Intel Xeon)."]}